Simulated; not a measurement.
{"material": "amorphous Zr₃₄La₃₁Mg₂₄Hf₁₁ oxynitride with 12% N", "nominal_atomic_percent": {"Hf": 4.38, "La": 12.33, "Mg": 9.55, "N": 7.23, "O": 53.0, "Zr": 13.52}, "how_its_cells_were_made": "The learned potential PET-MAD-S 1.6 cooled 6 melts of about 101 atoms (starting temperature 4200 to 4500 K) at 92 to 98 K/ps, with its pressure corrected to DFT's, to 45% of their starting temperature, and then to 300 K in a few ps. VASP, in r²SCAN+rVV10 without spin, then relaxed each glass's atoms and volume at 0 K. Springs kept the hot anions from pairing. So fast a quench leaves more disorder than a real glass has, and the composition may really crystallise or unmix.", "cells": 6, "density": {"method": "The volume that VASP's r²SCAN+rVV10 gave after the learned potential's quench.", "known_error": "It was 4% from the measured density (root mean square) in 45 oxide glasses and dense films.", "g_per_cm3": 5.83}, "thermal_conductivity": {"method": "Calculated by the harmonic theory of Allen and Feldman, in r²SCAN+rVV10 without spin, by our plane-wave PAW DFT code. That relaxed each cell's atoms again at its volume, to 0.003 eV/Å, and found its force constants by perturbation theory, at 500 eV and Γ. They were interpolated to 4×4×4 wavevectors, with the long-ranged forces of the Born charges. A mode's diffusivity sums its couplings to the others by the heat flux, and we gave that sum's delta function a Gaussian's standard deviation of 1 to 1.1 meV, which is four spacings of the lower half of the modes. The modes have Bose–Einstein statistics, and the structure is frozen at every temperature. Anharmonicity, the long free paths of sound waves, any electrons' heat and a film's interfaces are left out.", "known_error": "It usually reads low, and it failed its check on films. For about 55 bulk oxide glasses at room temperature, it gave a median 0.8 of the measured value, and 0.65 to 1.1 for eight in ten. About a quarter of those were measured as diffusivities, which we multiplied by our own heat capacities. For 19 oxide and nitride films the median was 0.8 too, but that range was 0.5 to 1.6, and it predicted the changes between one laboratory's films no better than assuming none. In–Zn and In–Ga–Zn oxides read 0.45 to 0.75, and no oxide of Hf or Zr could be checked. Other temperatures are nearly unchecked, and the cold values can be much lower still, as Si₃N₄'s was at 100 K.", "numerical_tests": "In tests on three to fourteen oxide cells each, other k-points, a higher cutoff or HSE06 moved the value at 300 K by under 2%. Twice the atoms moved Al₂O₃'s by 2%, and SiO₂'s by −1 ± 8%. VASP's force constants, with our own sum, agreed within 3% in two cells.", "at_300_k_w_per_m_k": 0.817, "its_standard_error_over_the_cells": 0.008, "by_cell_at_300_k_w_per_m_k": {"1": 0.791, "2": 0.822, "3": 0.805, "4": 0.845, "5": 0.81, "6": 0.826}, "thermal_diffusivity_at_300_k_mm2_per_s": 0.351, "by_temperature_w_per_m_k": {"100 K": 0.406, "150 K": 0.569, "200 K": 0.684, "250 K": 0.763, "300 K": 0.817, "400 K": 0.881, "500 K": 0.916, "600 K": 0.936}}, "minimum_thermal_conductivity": {"method": "Cahill and Pohl's formula, for comparison, with the speeds of sound from Voigt's averages of VASP's r²SCAN+rVV10 elastic constants. For those a learned potential proposed how the ions follow a strain.", "known_error": "For about 75 oxides and nitrides, the value at 300 K was a median 1.0 times the measured one, and 0.7 to 1.6 for eight in ten. Such cells' Young's moduli average about a fifth under the measured ones, so the speeds are probably a tenth low.", "longitudinal_and_transverse_speeds_km_per_s": [5.26, 2.73], "at_300_k_w_per_m_k": 0.92, "at_high_temperature_w_per_m_k": 1.0}, "thermodynamics": {"method": "Our harmonic sums over the same r²SCAN+rVV10 modes of our DFT code, at constant volume.", "known_error": "They weren't checked against measurements. They leave out anharmonicity, expansion, the glass transition and the configurational entropy.", "heat_capacity_j_per_g_k": {"100 K": 0.169, "150 K": 0.255, "200 K": 0.321, "250 K": 0.367, "300 K": 0.4, "400 K": 0.44, "500 K": 0.462, "600 K": 0.475}, "vibrational_entropy_at_300_k_j_per_k_and_mole_of_atoms": 21.1, "zero_point_energy_mev_per_atom": 62.6}, "vibrations": {"method": "Our sums over the same harmonic r²SCAN+rVV10 modes and Allen–Feldman diffusivities of our DFT code, with the cells pooled. A participation ratio is 1 where all atoms share a mode's energy equally.", "known_error": "They weren't checked against measurements. In four cells of various glasses, VASP's wavenumbers agreed within about 5 cm⁻¹ (root mean square). So small a cell describes the lowest band poorly, and overstates a localised mode's participation ratio.", "columns": ["per cent of the modes", "their mean diffusivity in mm²/s", "per cent of the conductivity at 300 K", "their mean participation ratio at Γ", "per cent of the infrared intensity at Γ, by the Born charges of every cell"], "by_wavenumber_per_cm": {"0 to 50": [1.8, 0.828, 5.5, 0.11, 0.3], "50 to 100": [8.1, 0.497, 14.4, 0.2, 1.1], "100 to 150": [9.8, 0.415, 14.3, 0.27, 2.5], "150 to 200": [9.2, 0.356, 11.2, 0.36, 5.1], "200 to 250": [8.9, 0.324, 9.5, 0.4, 8.1], "250 to 300": [8.7, 0.307, 8.4, 0.4, 11.7], "300 to 350": [8.8, 0.315, 8.2, 0.38, 15.2], "350 to 400": [8.6, 0.321, 7.7, 0.38, 15.4], "400 to 450": [7.8, 0.302, 6.1, 0.37, 11.5], "450 to 500": [7.1, 0.291, 5.0, 0.32, 9.3], "500 to 550": [6.1, 0.284, 3.8, 0.3, 8.3], "550 to 600": [5.1, 0.266, 2.7, 0.27, 4.9], "600 to 650": [3.5, 0.239, 1.5, 0.25, 2.5], "650 to 700": [2.8, 0.219, 1.0, 0.19, 1.8], "700 to 750": [2.0, 0.15, 0.4, 0.11, 0.9], "750 to 800": [1.1, 0.049, 0.1, 0.05, 0.7], "800 to 850": [0.5, 0.037, 0.0, 0.03, 0.6]}}, "dielectric_response": {"method": "Perturbation theory in r²SCAN+rVV10 by our DFT code, on a shifted 2×2×2 mesh, with the ions' part from the harmonic modes at Γ. One soft mode can dominate that part in a cell, so these are medians over every cell.", "known_error": "These weren't themselves checked against measurements. In 356 oxide cells both constants were a median 2% above those of a method in VASP, whose static constant erred by about 25% against measured oxides. That one was 1.6 to 1.8 times too high for five of nine films with much La or Zr, and only 0.4 to 0.6 of the four highest measured constants, those of Nb₂O₅, SrTa₂O₆, LaLuO₃ and a bismuth borate.", "electronic_dielectric_constant": 4.5, "static_dielectric_constant": 22.3, "mean_born_charges_e": {"Hf": 4.61, "La": 4.18, "Mg": 2.08, "N": -3.09, "O": -2.53, "Zr": 4.76}}, "run_times": ["r²SCAN+rVV10 relaxation, perturbation theory with a field and Allen–Feldman sums in our DFT code, 6 runs (96 to 103 atoms): 519 to 988 s each on 16 vCPUs (AMD EPYC)."]}